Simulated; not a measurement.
{"formula": "Mg3ZnO4", "space_group": "Cm", "property": "elastic stiffness", "method": {"name": "r²SCAN, from the stresses under strains of about 1% with the atoms relaxed, at 0 K", "program": "dft", "known_error": "In our tests of r²SCAN on semiconductors and insulators without moments, the bulk modulus was typically 6% from the measured one (167 crystals), and the shear modulus 4%, mostly too high (57)."}, "notes": ["The constants are the independent ones, in Voigt's notation, with x along a and y in the plane of a and b.", "The first three moduli are a polycrystal's, as Hill's means of Reuss's and Voigt's bounds, and they give the sound speeds and the Debye temperature. The hydrostatic bulk modulus is a single crystal's, in the limit of zero pressure. The minimum conductivity is Cahill's estimate of what vibrations alone would carry in the same solid fully disordered, at high temperature, and isn't the crystal's.", "An elastically stable crystal can still have unstable vibrations.", "The remaining notes are on the crystal's structure and ground state.", "The gap in r²SCAN is typically 20 to 30% too narrow, by our tests."], "caution": "The crystal's structure or ground state is in some doubt; see the notes after the results.", "values": {"bulk_modulus_GPa": 130, "shear_modulus_GPa": 47.8, "young_modulus_GPa": 128, "poisson_ratio": 0.34, "elastically_stable": true, "elastic_constants_GPa": {"C11": 177, "C12": 102, "C13": 89.5, "C22": 206, "C23": 108, "C33": 202, "C44": 49.6, "C55": 44.3, "C66": 52.7, "C15": -17.3, "C25": -3.6, "C35": -3.4, "C46": 3.3}, "density_g_per_cm3": 3.56, "hydrostatic_bulk_modulus_GPa": 128, "bulk_modulus_bounds_GPa": [128, 131], "shear_modulus_bounds_GPa": [47.2, 48.4], "universal_anisotropy_index": 0.16, "bulk_over_shear_modulus": 2.71, "young_moduli_along_x_y_z_GPa": [112, 127, 135], "linear_compressibilities_along_x_y_z_per_TPa": [3.52, 1.88, 2.41], "longitudinal_sound_speed_km_per_s": 7.37, "transverse_sound_speed_km_per_s": 3.66, "mean_sound_speed_km_per_s": 4.11, "debye_temperature_K": 538, "minimum_lattice_thermal_conductivity_W_per_m_K": 1.6}, "structure": {"cell": {"a": 11.656, "b": 3.274, "c": 5.655, "beta": 119}, "sites": [["Mg", "2a", 0, 0, 0], ["Mg", "2a", 0.2488, 0, 0.915], ["Mg", "2a", 0.498, 0, 0.5028], ["Zn", "2a", 0.7461, 0, 0.4172], ["O", "2a", 0.0554, 0, 0.723], ["O", "2a", 0.3032, 0, 0.3046], ["O", "2a", 0.5503, 0, 0.2197], ["O", "2a", 0.8053, 0, 0.8086]], "relaxed_in": "r²SCAN", "starting_structure": "an ordered model of a disordered alloy, made by putting other elements into a structure from the Materials Project or the Crystallography Open Database and relaxing it with the learned potential PET-OMat"}, "ground_state": {"method": "r²SCAN", "program": "dft", "energy_above_hull_meV_per_atom": 82, "magnetic_order": "none"}, "notes_on_the_results": {"notes": ["The remaining notes are on the crystal's structure and ground state.", "Another structure of this formula, one from the Materials Project in space group Pm-3m, lies 60 meV per atom below the crystal."]}, "run_times": {"this_property": ["r²SCAN relaxation in a fixed cell for the elastic constants, 8 runs (8 atoms, 200 k-points, 4 steps): 14 to 86 s each on 4 vCPUs, summing to 4.3 min."]}}